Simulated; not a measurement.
{"formula": "TiMn3Rh4", "space_group": "P4/mmm", "property": "relaxed structure and formation energy", "method": {"name": "r²SCAN", "program": "dft", "known_error": "On magnetic metals in our tests, it missed measured formation enthalpies by 0.08 eV per atom and volumes by 2% on average. Its competing phases and elements may have used any of our builds. Put on one zero, their energies agreed within 0.13 meV per atom in nine of ten, but about one magnetic run in fifty ended in another state."}, "notes": ["A learned potential took the relaxation's first steps, and DFT finished it. No distortion of lower symmetry was looked for, except any that an order of spins or orbitals brings, so the crystal may be unstable against one.", "The hull is built from a list of measured and predicted phases of these elements, in the same method. Most of those were relaxed by a learned potential and then loosely by DFT, which in a few left the potential's cell as it was.", "In our tests the cohesive energies of 22 transition metals missed by 0.4 eV per atom on average, and a compound carries its elements' errors in proportion.", "The states at the Fermi level are averaged over about 0.1 eV.", "A label such as Mn1 counts that element's sites, in the structure's order.", "The formation energy is relative to ω-Ti (lower in r²SCAN than its usual form), antiferromagnetic δ-Mn (lower in r²SCAN than its usual form) and fcc Rh.", "Our list of phases has no other structure of this formula, so none was compared.", "r²SCAN can give a metal moments that are too large, or that the real one lacks, and can choose the wrong order.", "r²SCAN's large moments on Mn made several metals' volumes over 5% too large in our tests."], "values": {"formation_energy_eV_per_atom": -0.593, "energy_above_hull_meV_per_atom": 27, "cohesive_energy_eV_per_atom": 5.11, "band_gap_eV": 0.0, "states_at_fermi_level_per_eV_per_atom": 0.51, "unenhanced_sommerfeld_coefficient_mJ_per_K2_per_mol_of_atoms": 1.21, "density_g_per_cm3": 9.12, "volume_Å3_per_atom": 14.21, "magnetic_order": "antiferromagnetic", "kind_of_order_is_decided_in_this_method": true, "net_moment_μB_per_formula_unit": 0.0, "dimensions_of_bonding": 3, "is_polar": false, "nearest_neighbours_Å": {"Ti–Rh": 2.61, "Mn–Rh": 2.62}, "neighbours": {"Ti": "8 Rh at 2.61 Å, 2 Mn at 3.06 Å and 4 Ti at 3.08 Å", "Mn1": "8 Rh at 2.64 Å and 6 Mn (2 at 2.95 and 4 at 3.08 Å)", "Mn2": "8 Rh (4 at 2.62 and 4 at 2.71 Å), 5 Mn (1 at 2.95 and 4 at 3.08 Å) and 1 Ti at 3.06 Å", "Rh1": "4 Ti at 2.61 Å, 4 Mn at 2.71 Å and 6 Rh (1 at 2.90, 1 at 3.06 and 4 at 3.08 Å)", "Rh2": "8 Mn (4 at 2.62 and 4 at 2.64 Å) and 6 Rh (1 at 2.99, 1 at 3.06 and 4 at 3.08 Å)"}, "lowest_mixture_of_other_formulas": [{"formula": "TiMn5Rh6", "space_group": "Cmmm", "share_of_atoms": 0.5, "formation_energy_eV_per_atom": -0.562, "structure_is_by_analogy": true}, {"formula": "TiMn2Rh3", "space_group": "Cmmm", "share_of_atoms": 0.5, "formation_energy_eV_per_atom": -0.679, "structure_is_by_analogy": true}], "energy_above_that_mixture_meV_per_atom": 27}, "structure": {"cell": {"a": 3.075, "c": 12.02}, "sites": [["Ti", "1a", 0, 0, 0], ["Mn", "1b", 0, 0, 0.5], ["Mn", "2g", 0, 0, 0.2548], ["Rh", "2h", 0.5, 0.5, 0.1207], ["Rh", "2h", 0.5, 0.5, 0.3756]], "relaxed_in": "r²SCAN", "before_relaxation": {"source": "a calculated one from the Alexandria database", "space_group": "P4/mmm", "cell": {"a": 3.087, "c": 12.082}, "sites": [["Ti", "1a", 0, 0, 0], ["Mn", "1b", 0, 0, 0.5], ["Mn", "2g", 0, 0, 0.2542], ["Rh", "2h", 0.5, 0.5, 0.1217], ["Rh", "2h", 0.5, 0.5, 0.3759]]}}, "run_times": {"relaxation_and_ground_state": ["The learned potential PET-OMat, first guess at the structure, which DFT may not use (8 atoms): 13 s on 4 vCPUs (AMD EPYC).", "r²SCAN single point, 17 runs (spin-polarised): from 10 s (8 atoms, 256 k-points, light settings) to 33 s (8 atoms, 784 k-points) on 4 vCPUs (AMD EPYC), summing to 6.0 min.", "r²SCAN single point, 2 runs (spin-polarised): 24 s (16 atoms, 392 k-points) and 29 s (32 atoms, 64 k-points, light settings) on 16 vCPUs (AMD EPYC).", "r²SCAN relaxation, 5 runs (spin-polarised): from 13 s (8 atoms, 324 k-points, 6 steps) to 61 s (32 atoms, 108 k-points, 6 steps) on 16 vCPUs (AMD EPYC), summing to 2.3 min.", "r²SCAN single point with band energies (16 atoms, 392 k-points, bands at 120 k-points, spin-polarised): 40 s on 16 vCPUs (AMD EPYC).", "Together these used 87 vCPU-minutes."]}}